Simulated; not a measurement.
{"formula": "Rb2ZnPdF6", "space_group": "Fm-3m", "property": "magnetic ground state among collinear orders", "method": {"name": "r²SCAN", "program": "dft", "known_error": "On insulators without a U in our tests, it told rightly whether a magnet has a net moment or is an antiferromagnet in 124 of 135, missed measured ordered moments by 0.4 μB on average, and gave an order to 9 of 22 that really have none. Its competing phases and elements may have used any of our builds. Put on one zero, their energies agreed within 0.13 meV per atom in nine of ten, but about one magnetic run in fifty ended in another state."}, "notes": ["The moments are spins alone, and a site's is that within a sphere whose radius is about 0.4 of its atom's shortest bond."], "caution": "Some of these results are doubtful; see the notes after them.", "values": {"magnetic_order": "antiferromagnetic", "kind_of_order_is_decided_in_this_method": true, "net_moment_μB_per_formula_unit": 0.0, "site_moments_μB": {"Pd": [1.4, -1.4], "F": [0.06, -0.06]}, "list_of_orders": [{"order": "the ground state's order (spins opposed in 2/3 of the Pd–Pd pairs at 5.95 Å)", "energy_meV_per_magnetic_atom": -23}, {"order": "spins opposed in half of the Pd–Pd pairs at 5.95 Å", "energy_meV_per_magnetic_atom": -17.5}, {"order": "parallel spins", "energy_meV_per_magnetic_atom": 0}, {"order": "no moments", "energy_meV_per_magnetic_atom": 885}]}, "structure": {"cell": {"a": 8.419}, "sites": [["Rb", "8c", 0.25, 0.25, 0.25], ["Zn", "4a", 0, 0, 0], ["Pd", "4b", 0.5, 0.5, 0.5], ["F", "24e", 0.2408, 0, 0]], "relaxed_in": "r²SCAN", "starting_structure": "a calculated one from the Alexandria database"}, "ground_state": {"method": "r²SCAN", "program": "dft", "energy_above_hull_meV_per_atom": 13}, "notes_on_the_results": {"notes": ["By their coarse meshes of k-points, the list's energies can be several meV off.", "Spins are opposed in 2/3 of the Pd–Pd pairs at 5.95 Å and in none at 8.42 Å. The spins form alternating (100) layers, 4.2 Å apart.", "This is the lowest state found from four collinear starts. The list's distances and energies, per Pd, are from rougher runs with fewer k-points, on the structure relaxed from parallel spins. With the full k-points, and relaxed only where that promised a gain, this state lies 23 meV per Pd below parallel spins. Relaxing this order promised next to no gain, so its structure is the one to which the parallel start relaxed. In the list, the state at +885 is a metal.", "Without a U, the gap in r²SCAN of a compound with moments on an open d shell can be several times too narrow."]}}